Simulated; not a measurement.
{"formula": "PrAsS", "space_group": "Pnma", "property": "Bader charges", "method": {"name": "r²SCAN, with Bader's analysis of the density", "program": "our DFT code", "known_error": "In our tests on ten compounds of lanthanides with 4f in the core, our DFT code's charge on the lanthanide was 0.03 to 0.08 e higher than VASP's, and no other element's differed by more."}, "notes": ["A Bader charge is not an oxidation state: in a salt it's usually smaller, and in an alloy it also counts how the atoms share the space.", "Our own script averages the atoms' charges, and gives any maximum of the density on a bond between two like atoms of a non-metal or metalloid to those atoms.", "Electrons between the atoms, as in an electride, count as an atom's unless the density has a maximum there.", "The remaining notes are on the crystal's structure and ground state.", "Pr is calculated as trivalent, with its 4f electrons held in the core, so their moment and levels are left out. Its PAW file is pslibrary's, regenerated with an added f projector that was set by agreement with VASP."], "caution": "The crystal's structure or ground state is in some doubt; see the notes after the results.", "values": {"mean_charges_e": {"Pr": 1.86, "As": -0.54, "S": -1.32}, "mean_basin_volumes_Å3": {"Pr": 19.2, "As": 24.4, "S": 26.4}}, "structure": {"cell": {"a": 17.693, "b": 3.935, "c": 4.015}, "sites": [["Pr", "4c", 0.1454, 0.25, 0.2298], ["As", "4c", 0.002, 0.25, 0.7038], ["S", "4c", 0.3132, 0.25, 0.2326]], "relaxed_in": "r²SCAN", "starting_structure": "a calculated one from the Materials Project"}, "ground_state": {"method": "r²SCAN", "program": "our DFT code", "energy_above_hull_meV_per_atom": 0, "magnetic_order_without_4f_moments": "none"}, "notes_on_the_results": {"notes": ["The remaining notes are on the crystal's structure and ground state.", "Learned potentials relaxed some other structures of this formula and put them higher, and DFT didn't calculate them, so one may still be lower.", "The ground state's bands, in r²SCAN, touch or overlap only slightly, and that functional can close a real gap."]}, "run_times": {"this_property": ["Our DFT code, r²SCAN single point with Bader charges (12 atoms, 160 k-points): 26 s on 4 vCPUs (AMD EPYC)."]}}